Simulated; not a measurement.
{"formula": "Sc3Cu4Ge2", "space_group": "P-62m", "property": "optical response and colour of a metal", "method": {"name": "r²SCAN", "program": "dft", "known_error": "In our tests on 21 metals, its reflectance near 633 nm missed the measured one by 4 percentage points in the median, but by 19 to 28 in copper, TiN and AuAl₂, and in an earlier test by 38 in VN."}, "notes": ["The spectrum is that of independent particles, without local fields or spin–orbit coupling. The free electrons' damping isn't calculated, but taken as 0.1 eV. The transitions between bands are smeared by 0.1 eV, and their lifetimes, which would smooth peaks and dips, are left out.", "A reflectance is a flat surface's at normal incidence, and the colour is that of its mirror reflection in daylight. They and ε are means over polarisations. The film is free-standing and has that mean ε, and the sunlight is AM1.5G. The sphere is far smaller than the wavelength, and a value for a range is a mean over photon energy.", "r²SCAN puts the filled d bands of Cu too high, so any transitions from them begin too low, in a true metal by some tenths of an eV.", "The lowest plasmon is taken as the first energy at which ε₁ rises through zero with an ε₂ under 2, or under 5 if that zero is sharp. The strongest peak of energy loss can lie far higher. Over 8 eV ε₁ often grazes zero, so the plasmon can be many eV wide, and another zero could have counted. Its energy hasn't been tested against measurement."], "values": {"unscreened_plasma_energy_of_free_electrons_eV": 3.97, "least_unscreened_plasma_energy_over_polarisations_eV": 3.46, "polarisation_of_plasmon_and_onset": "along c", "lowest_plasmon_eV": 15.39, "interband_onset_eV": null, "reflectance_percent": {"450 nm": 51, "550 nm": 50, "633 nm": 50, "650 nm": 50}, "permittivity_at_633_nm": {"ε1": 5.1, "ε2": 20}, "interband_ε2": {"0.5 eV": 21, "0.75 eV": 19, "1 eV": 22, "1.25 eV": 17, "1.5 eV": 18, "2 eV": 20, "3 eV": 12, "5 eV": 10}, "colour_CIELAB": {"L*": 76, "a*": 1, "b*": 0, "C*": 1}, "sunlight_absorbed_by_an_opaque_piece_percent": 47, "daylight_through_a_10_nm_film_percent": 24, "width_of_hyperbolic_range_eV": 0.0, "absorption_of_a_small_sphere_in_water_um2_per_um3": {"400 to 700 nm": 16, "700 to 1350 nm": 6.4}, "mean_interband_ε2_from_800_to_2500_nm": 19}, "structure": {"cell": {"a": 6.479, "c": 3.916}, "sites": [["Sc", "3f", 0.4098, 0, 0], ["Cu", "1a", 0, 0, 0], ["Cu", "3g", 0.7619, 0, 0.5], ["Ge", "2d", "1/3", "2/3", 0.5]], "relaxed_in": "r²SCAN", "starting_structure": "a calculated one from the Alexandria database"}, "ground_state": {"method": "r²SCAN", "program": "dft", "energy_above_hull_meV_per_atom": 4, "magnetic_order": "none"}, "notes_on_the_results": {"notes": ["The free electrons' plasma energy is 3.97 eV (3.5 across c and 4.8 along c). The plasmon is given for light polarised along c, where the crystal conducts best. That polarisation's ε₁ first rises through zero at 1.68 eV, but with an ε₂ of 12 that is too damped to count as a plasmon. The lowest zero that is sharp, or has little loss, is the plasmon at 15.39 eV.", "Up to 8 eV, the mean ε₂ of the transitions between bands has a local peak of 12 at 4.6 eV. For light polarised along c, the ε₂ of the transitions between bands is already over 1 at 0.3 eV, the lowest energy that is looked at, so no onset is given. A clear window, in which it stays under 1 just above the plasmon, is looked for only where the plasmon lies under 5 eV.", "At 633 nm, depending on the polarisation, it reflects 53% across c and 44% along c, a contrast of 9 points.", "The absorption of a small sphere of it in water has no strong, clear peak between 0.5 and 5 eV, but rises to 50 μm² per μm³ by 5 eV. The sphere's plasmon needs ε₁ near −3.5 and a small ε₂.", "From 2.49 eV to 3.94 eV, ε₁ is negative for one polarisation and positive for another, and that is the widest of several such stretches. But to count as hyperbolic it has to be larger in size than ε₂ in both, and no such range is 0.05 eV wide. Within that stretch it comes nearest at 3.24 eV, where ε is −3.0 + 11i across c and 3.8 + 7.6i along c."]}, "run_times": {"this_property": ["r²SCAN single point with independent-particle optics (9 atoms, 539 k-points, 129 bands, k·p interpolation between the k-points): 71 s on 4 vCPUs (AMD EPYC)."]}}